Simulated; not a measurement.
{"fragment": "CH2C(CH2)CO", "formula": "C4H4O", "face": "Ru(0001)", "about": "Part of a network of reactions for the thermal atomic layer deposition of Ru on itself. The slab was cut from the crystal at rev-vdW-DF2's lattice (a = 2.711, c = 4.276 Å), and is 6.4 Å thick, with its lowest 50% of atoms held. In rev-vdW-DF2's tests of this slab with Cl, CO and an adatom, a finer k-mesh than the energies' moved an energy of adsorption by up to 0.01 eV (0.5%), a wider cell (where the site was the same) by 0.01 eV (0.6%), and more held layers by 0.07 eV (3.3%), where the percentages are of those energies' mean size.", "method": "Plane-wave PAW DFT. rev-vdW-DF2 made the structures and vibrations, from starts that learned potentials proposed, and r²SCAN+rVV10, optB88-vdW and RPBE are single points on those structures. optB88-vdW is close kin to rev-vdW-DF2, so their agreement shows little, and RPBE has no dispersion, so it binds large fragments too weakly. A star marks what is adsorbed. Each fragment is alone in its cell on a clean face, where a film that grows is crowded and rough. Energies are electronic, with no zero-point energy unless they say so. The slab is Ru64, with its lowest 32 atoms held, in a cell of 1.02 nm² by 22.5 Å, with a dipole correction. Its k-mesh is 2×2 shifted for structures and 3×3 shifted for energies, which are extrapolated from a Gaussian smearing of 0.2 eV. Each energy had a search for lower electronic states. rev-vdW-DF2's also tested for a magnet, and the other methods have spin only where it found one. Free molecules and solids were relaxed in rev-vdW-DF2 too, in cells and meshes of their own, and each method has one cutoff for them and the slab. Atoms count as bonded within 1.22 times the sum of their covalent radii plus 0.1 Å, and hollows of different stacking aren't told apart. Wavenumbers are with the slab held still, so by the reduced mass the stretch of a bond to one of its atoms is too low, by up to about half where that atom is much the lighter.", "search": "The learned potential PET-MAD relaxed 64 starts, which were made by docking it at random sites. It then tried 32 changes to the lowest. Another learned potential relaxed 96 more starts. DFT relaxed 4 of the proposed structures.", "known_errors": ["Against 9 binding energies of H, O and small molecules on Ru, Rh and Ir, derived from measurements, the mean absolute error was 0.33 eV (29% of the mean size) in rev-vdW-DF2, 0.49 (43%) in r²SCAN+rVV10, 0.33 (29%) in optB88-vdW and 0.29 (25%) in RPBE. In rev-vdW-DF2, all of them were too strong. RPBE's error is mostly that of NH₃ and two alkanes, which it binds too weakly or not at all. In rev-vdW-DF2, 7 differences between them of over 0.2 eV (0.61 on average) were 25% off, and 100% had the right sign. So rev-vdW-DF2 missed our pass mark (0.2 eV and 25%, with differences under 50% off and 85% right in sign). Trends between faces are barely tested. No measured case had a halogen, a precursor or a large ligand, or was on Mo or a compound.", "A random 75 early fragments were searched again, about three times as hard and from another seed. In rev-vdW-DF2 that found a state over 0.1 eV lower (3% of a mean formation energy) in 6 of them, by at most 0.8 eV. The larger ones among them had had about 50 to 65 starts on PET-MAD, where later ones have 112."], "first_starts_that_became_something_else_on_PET-MAD": {"CH2CH2CCO*": 1, "CH2CCH2* + CO*": 1}, "formation_energy_eV": {"reaction": "4 CH4(g) + H2O(g) → CH2C(CH2)CO* + 7 H2(g)", "rev-vdW-DF2": 3.34, "r²SCAN+rVV10": 3.69, "optB88-vdW": 3.37, "RPBE": 5.21, "range": "1.87 eV, 48% of their mean size (0.35 eV without RPBE)", "signs": "agree"}, "in_rev-vdW-DF2": {"bonded": "C to 1 Ru (×3); C to 3 Ru; O to 1 Ru", "bonds_to_the_slab_Å": {"C1–Ru(s)": [2.17], "C4–Ru(s)": [2.23], "C5–Ru(s)": [2.27], "C8–Ru(s)": [2.04, 2.4, 2.45], "O9–Ru(s)": [2.1]}, "own_bonds_Å": {"C1–H2": 1.1, "C1–H3": 1.1, "C1–C4": 1.47, "C4–C5": 1.42, "C5–H6": 1.09, "C5–H7": 1.09, "C4–C8": 1.48, "C8–O9": 1.3}, "bader_charge_e": -0.78, "bader_charges_e": {"C1": -0.15, "H2": 0.02, "H3": 0.04, "C4": -0.07, "C5": -0.15, "H6": 0.04, "H7": 0.06, "C8": 0.46, "O9": -1.03}, "work_function_eV": {"clean": 5.3, "with_it": 4.99}, "d_band_centre_of_the_bonded_atoms_when_clean_eV": -1.46, "largest_move_of_a_slab_atom_Å": 0.14, "wavenumbers_cm-1": "99 126 184 262 322 339 369 403 476 552 616 631 733 855 881 922 972 987 1215 1277 1296 1398 1421 2964 3019 3033 3104", "poses_and_their_eV_above_it_on_the_structures_mesh": [["C to 1 Ru (×3); C to 3 Ru; O to 1 Ru", 0.0], ["C to 1 Ru (×3); C to 3 Ru; O to 1 Ru", 0.04], ["C to 1 Ru (×3)", 0.31], ["C to 1 Ru (×3)", 0.36]], "structure_Å": "C1 0.00 0.00 2.16; H2 0.22 0.96 2.65; H3 0.62 -0.81 2.56; C4 -1.43 -0.31 2.13; C5 -2.48 0.64 2.31; H6 -2.22 1.65 2.65; H7 -3.46 0.28 2.61; C8 -1.88 -1.64 1.65; O9 -2.99 -2.17 2.04; Ru(s) 0.47 0.09 0.04; Ru(s) -2.24 0.16 0.11; Ru(s) -0.84 -2.32 0.03; Ru(s) -3.61 -2.29 0.04"}, "run_times": ["a search for a fragment's poses with the learned potential PET-MAD (73 atoms): 179 s on 16 vCPUs (AMD EPYC).", "relaxations with a learned potential, and not DFT (73 atoms): 18 s on one shared H100.", "rev-vdW-DF2 relaxation of a slab, 5 runs (64 to 73 atoms): 29 to 92 s each on 16 vCPUs (AMD EPYC).", "rev-vdW-DF2 single point on a slab, with a search for lower electronic states, 3 runs (64 to 73 atoms): 16 to 310 s each on 16 vCPUs (AMD EPYC).", "r²SCAN+rVV10 single point on a slab, with a search for lower electronic states, 2 runs (64 to 73 atoms): 130 to 169 s each on 16 vCPUs (AMD EPYC).", "optB88-vdW single point on a slab, with a search for lower electronic states, 2 runs (64 to 73 atoms): 32 to 40 s each on 16 vCPUs (AMD EPYC).", "RPBE single point on a slab, with a search for lower electronic states, 2 runs (64 to 73 atoms): 24 to 43 s each on 16 vCPUs (AMD EPYC).", "rev-vdW-DF2 force constants of an adsorbate by finite differences in the DFT code, 2 runs (73 atoms): 312 to 335 s each on 16 vCPUs (AMD EPYC)."]}